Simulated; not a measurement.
{"formula": "Li6VO5Cl", "space_group": "F-43m", "property": "effective masses", "method": {"name": "r²SCAN without spin–orbit coupling or phonons, as the bare bands' conductivity masses, averaged over each edge's carriers at 300 K", "program": "The DFT code and BoltzTraP2 26.3.1"}, "notes": ["The distance to the next band is the least at one k-point, among the states within 0.1 eV of the edge.", "Values are capped at 50 mₑ. A heavier mass is only rough, and the interpolation's noise can make it far too light.", "The remaining notes are on the crystal's structure and ground state.", "In a chromate or an alkali metal's vanadate, the gap in r²SCAN can be too wide, as four were by 15 to 23% in our tests."], "caution": "Some of these results are doubtful; see the notes after them.", "values": {"electron_mass_mₑ": 8.2, "electron_density_of_states_mass_mₑ": 15, "effective_density_of_conduction_states_at_300_K_per_cm3": 1.4e+21, "conduction_bottom_at": "X", "distance_to_the_next_conduction_band_eV": 0.07, "hole_mass_mₑ": 44, "hole_density_of_states_mass_mₑ": "over 50", "valence_top_at": "W", "distance_to_the_next_valence_band_eV": 0.0}, "structure": {"cell": {"a": 8.39}, "sites": [["Li", "24f", 0.2337, 0, 0], ["V", "4c", 0.25, 0.25, 0.25], ["O", "4a", 0, 0, 0], ["O", "16e", 0.3673, 0.3673, 0.3673], ["Cl", "4d", 0.75, 0.75, 0.75]], "relaxed_in": "r²SCAN", "starting_structure": "a calculated one from the Open Quantum Materials Database"}, "ground_state": {"method": "r²SCAN", "program": "dft", "energy_above_hull_meV_per_atom": 26, "magnetic_order": "none"}, "notes_on_the_results": {"notes": ["Holes, whose edge lies at W: 43.6 mₑ in all directions. Their density-of-states mass, with all bands and valleys, is 54 mₑ. At the edge's own wavevector, the next band lies 0.01 eV lower. Among the states within 0.1 eV of the edge, that vertical distance falls to zero."], "on_the_method": {"known_error": "We have no test on bands as narrow as its electrons' and holes', whose masses depend strongly on the functional, and whose real carriers often hop as small polarons."}}, "run_times": {"this_property": ["r²SCAN single point with band energies, 3 runs (13 atoms, 4×4×4 k-mesh): from 6 s (bands at 9 k-points) to 19 s (bands at 105 k-points) on 4 vCPUs (Intel Xeon), summing to 34 s.", "r²SCAN single point with band energies, 2 runs (13 atoms, 4×4×4 k-mesh, bands at 320 k-points): 11 to 14 s each on 16 vCPUs (Intel Xeon).", "BoltzTraP2, band interpolation and Boltzmann transport (13 atoms, 5 bands, 110 irreducible k-points): 7 s on 4 vCPUs (AMD EPYC).", "Together these used 9.4 vCPU-minutes."]}}